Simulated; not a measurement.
{"formula": "K3SbS4", "space_group": "Cmc2_1", "property": "Seebeck coefficient against doping and temperature", "of": {"carriers": "electrons"}, "method": {"name": "Boltzmann equation at a constant relaxation time, on r²SCAN's bands with spin–orbit coupling and without rVV10", "program": "The DFT code and BoltzTraP2 26.3.1", "known_error": "In our only tests with gaps over 1 eV in r²SCAN, on three oxides and TiCoSb, whose gaps reach 2.2 eV, it fell short of all 14 measured coefficients, typically by a third."}, "notes": ["BoltzTraP2 interpolated the bands from 56 k-points that symmetry leaves distinct, and misses further points near the edges by about 2 meV.", "Each mass is that of one parabolic band with as many electrons and the same conductivity or Seebeck coefficient.", "The values without an axis are for grains of all orientations side by side.", "While one sign of carrier conducts, the coefficient depends on how the relaxation time changes with energy, and not on its length. The second set of values has scattering in proportion to the density of states, which in doped crystals missed measurements by more, nearly always falling short, and sometimes had the wrong sign.", "The highest power factor is sought among the dopings of 10¹⁷ to 10²¹ per cm³ that give the coefficient the carriers' own sign, and leave the Fermi level within 0.5 eV of the gap.", "Doping only moves the Fermi level in the static crystal's bands, which is crude at 10²¹ per cm³. Phonon drag and polarons are left out, and whether the crystal can be so doped or so heated isn't calculated.", "The remaining notes are on the crystal's structure and ground state.", "The gap in r²SCAN+rVV10 is typically 20 to 30% too narrow, by our tests."], "structure": {"cell": {"a": 10.585, "b": 11.229, "c": 7.64}, "sites": [["K", "4a", 0, 0.2026, 0], ["K", "8b", 0.2235, 0.4698, 0.0091], ["Sb", "4a", 0, 0.2552, 0.5009], ["S", "4a", 0, 0.07, 0.356], ["S", "4a", 0, 0.4106, 0.294], ["S", "8b", 0.1808, 0.2707, 0.6776]], "relaxed_in": "r²SCAN+rVV10", "starting_structure": "a measured one from the Crystallography Open Database"}, "values": {"net_doping_per_cm3": [1e+18, 1e+19, 1e+20, 1e+21], "seebeck_coefficient_microvolt_per_K": {"300 K": [-541, -344, -163, -48], "600 K": [-650, -452, -259, -88], "900 K": [-703, -504, -307, -115]}, "seebeck_coefficient_with_scattering_by_density_of_states_microvolt_per_K": {"300 K": [-469, -274, -100, 39], "600 K": [-581, -383, -189, -12], "900 K": [-645, -446, -249, -54]}, "seebeck_coefficient_by_axis_microvolt_per_K": {"a": {"300 K": [-540, -344, -162, -47], "600 K": [-650, -452, -258, -88], "900 K": [-703, -504, -307, -115]}, "b": {"300 K": [-541, -344, -163, -48], "600 K": [-650, -452, -258, -87], "900 K": [-702, -504, -307, -114]}, "c": {"300 K": [-541, -345, -164, -48], "600 K": [-650, -453, -259, -88], "900 K": [-703, -505, -308, -115]}}, "conductivity_over_relaxation_time_1e18_per_ohm_m_s": {"300 K": [0.024, 0.24, 2.2, 11], "600 K": [0.013, 0.12, 1.2, 6.7], "900 K": [0.0067, 0.067, 0.64, 4.5]}, "conductivity_over_relaxation_time_by_axis_1e18_per_ohm_m_s": {"a": {"300 K": [0.024, 0.24, 2.2, 10], "600 K": [0.012, 0.12, 1.1, 6.6], "900 K": [0.0066, 0.066, 0.63, 4.4]}, "b": {"300 K": [0.025, 0.25, 2.2, 11], "600 K": [0.013, 0.13, 1.2, 6.9], "900 K": [0.0068, 0.068, 0.65, 4.5]}, "c": {"300 K": [0.024, 0.24, 2.2, 11], "600 K": [0.013, 0.12, 1.2, 6.8], "900 K": [0.0068, 0.067, 0.64, 4.5]}}, "fermi_level_above_the_conduction_band_bottom_eV": {"300 K": [-0.1, -0.04, 0.04, 0.15], "600 K": [-0.28, -0.16, -0.03, 0.11], "900 K": [-0.5, -0.32, -0.13, 0.06]}, "conductivity_mass_in_electron_masses": {"300 K": [1.2, 1.2, 1.3, 2.7], "600 K": [2.2, 2.3, 2.4, 4.2], "900 K": [4.2, 4.2, 4.4, 6.3]}, "seebeck_mass_in_electron_masses": {"300 K": [1.4, 1.4, 1.5, 1.6], "600 K": [1.7, 1.7, 1.7, 1.5], "900 K": [1.7, 1.7, 1.7, 1.4]}, "highest_power_factor_over_relaxation_time_1e10_W_per_m_K2_s": {"300 K": 5.9, "600 K": 9.0, "900 K": 8.2}, "doping_at_that_power_factor_per_cm3": {"300 K": 1e+20, "600 K": 3e+20, "900 K": 4e+20}, "seebeck_coefficient_at_that_power_factor_microvolt_per_K": {"300 K": -150, "600 K": -183, "900 K": -198}, "gap_of_these_bands_eV": 2.69}, "ground_state": {"method": "r²SCAN+rVV10", "program": "dft", "energy_above_hull_meV_per_atom": 0, "magnetic_order": "none"}, "notes_on_the_results": {"notes": ["The bands have a gap of 2.69 eV, against a gap of 2.69 eV without spin–orbit coupling.", "Within 0.3 eV of their bottom, the conduction bands have minima at Γ (one valley, shared by 2 bands) and at the zone-boundary point k = (0, 1, 0.5) (one valley, shared by 2 bands, 0.19 eV higher). Here k is in the reciprocal axes of the conventional cell. Valleys with a barrier of under 15 meV between them count as one."]}, "run_times": {"this_property": ["r²SCAN single point, 2 runs (16 atoms): 19 s (3×3×3 k-mesh) and 39 s (96 k-points) on 4 vCPUs (AMD EPYC).", "r²SCAN single point with band energies (16 atoms, 3×3×3 k-mesh, bands at 33 k-points): 16 s on 16 vCPUs (AMD EPYC).", "r²SCAN single point with band energies (16 atoms, 3×3×3 k-mesh, bands at 4 k-points): 22 s on 4 vCPUs (AMD EPYC).", "r²SCAN+SOC single point with band energies, 3 runs (16 atoms, 3×3×3 k-mesh): from 11 s (bands at 4 k-points) to 50 s (bands at 52 k-points) on 16 vCPUs, summing to 83 s.", "BoltzTraP2, band interpolation and Boltzmann transport (16 atoms, 36 bands, 56 irreducible k-points): 6 s on 4 vCPUs (Intel Xeon).", "BoltzTraP2, band interpolation and search for valleys (16 atoms, 36 bands, 56 irreducible k-points): 4 s on 4 vCPUs (Intel Xeon).", "Together these used 32 vCPU-minutes."]}}